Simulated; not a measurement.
{"material": "amorphous Si₆₉Ba₂₅Al₆ oxide", "family": "silicate glasses and oxynitrides", "design": {"base": "Si", "second": "Ba", "second_percent": 25, "third": "Al", "third_percent": 6, "fourth": null, "fourth_percent": 0, "nitrogen": 0}, "nominal_atomic_percent": {"Al": 2.21, "Ba": 9.19, "O": 63.24, "Si": 25.37}, "method": "One cell of this glass, which learned potentials quenched from the melt and DFT then relaxed. One cell's values scatter about the glass's. Springs kept the hot anions from pairing. So fast a quench leaves more disorder than a real glass has, and the composition may really crystallise or unmix. VASP then calculated the cells in r²SCAN+rVV10 at one k-point, without spin. A cell counts as relaxed if no force is over 0.15 eV/Å. A learned potential proposes how the ions follow a strain or a field, and directions in which it slides are pinned. That can leave one cell's modulus a fifth too high. The moduli are Voigt's averages, an upper bound. Neighbours are counted within 1.32 times the cation's usual distance to its three nearest anions, and their means are over the cations. The mean bond length averages each kind of bond's median. The formation energy is from the elements' crystals and molecules, whose runs had their own cutoff and k-meshes, with no correction. The electrons' responses are plain r²SCAN's. The spectrum is of independent electrons on a finer mesh, with the empty bands raised by HSE06's shift. Tauc's line is fitted where α is 30,000 to 200,000 per cm, and no gap is given where it ends well below the cells' lowest transitions. The index is at 633 nm, from ε∞ in a finite field, with that spectrum's dispersion.", "check_against_measurements": {"summary": "Against measurements on dense films and bulk glasses of oxides and oxynitrides, this method's mean error, and its root-mean-square error in a change, were: density 1% low and 5% (45 cases); Young's modulus 18% low and 21% (29 cases); index 1% high and 3% (34 cases); dielectric constant κ 3% low and 37% (76 cases); Tauc gap 13% low and 23% (31 cases, and 1 with no value). Over amorphous materials of all sorts, they were 1% high and 2% for 50 bond lengths, and 1% high and 13% for 53 coordination numbers. No formation energy or thermal conductivity was compared.", "properties": {"density": {"bar": "met", "least_change_taken_as_resolved": "12%"}, "Young's modulus": {"bar": "missed, with an error in a change of 21% (23% among films), against a bar of 11% and 64% for predicting no change", "least_change_taken_as_resolved": "26%"}, "refractive index": {"bar": "missed, with an error in a change of 4.1% among films, against a bar of 3.5% and 19% for predicting no change", "least_change_taken_as_resolved": "7%"}, "dielectric constant κ": {"bar": "missed, with an error in a change of 37% (45% among films), against a bar of 15% and 90% for predicting no change", "least_change_taken_as_resolved": "57%"}, "Tauc gap": {"bar": "missed, with an error in a change of 23%, against a bar of 9% and 39% for predicting no change", "least_change_taken_as_resolved": "26%"}, "mean bond length": {"bar": "missed, with an error in a change of 2.7% among films, against a bar of 2% and 22% for predicting no change", "least_change_taken_as_resolved": "4%"}, "mean coordination number": {"bar": "missed, with an error in a change of 13% (15% among films), against a bar of 10% and 69% for predicting no change", "least_change_taken_as_resolved": "17%"}}}, "atoms_in_the_cell": {"Al": 2, "Ba": 9, "O": 62, "Si": 25}, "density_g_per_cm3": 3.191, "youngs_modulus_gpa": 50.424, "mean_coordination": 4.778, "mean_bond_length_angstrom": 2.055, "formation_energy_ev_per_atom": -3.088, "static_dielectric_constant": 6.756, "refractive_index": 1.565, "tauc_gap_ev": 6.266, "bulk_modulus_gpa": 35.868, "shear_modulus_gpa": 19.919, "electronic_dielectric_constant": 2.415, "hse06_gap_between_levels_at_gamma_ev": 5.418, "failures": [], "structure_from_the_learned_potential": {"cubic_cell_side_angstrom": 11.654, "positions_angstrom": {"Al": [[0.911, 4.013, 6.935], [5.198, 8.157, 8.432]], "Ba": [[11.251, 4.531, 1.523], [1.804, 1.088, 0.491], [8.502, 4.281, 9.544], [5.573, 0.974, 0.013], [9.716, 0.616, 11.05], [6.71, 5.392, 5.247], [2.083, 5.855, 4.448], [5.201, 9.808, 4.663], [4.754, 7.881, 0.291]], "O": [[11.15, 10.168, 6.449], [10.973, 7.382, 5.596], [3.948, 3.229, 4.095], [1.95, 9.064, 10.693], [6.649, 6.288, 0.606], [5.589, 6.861, 9.64], [8.922, 9.212, 0.178], [9.779, 7.312, 10.072], [2.076, 10.94, 8.808], [8.361, 4.392, 1.574], [2.108, 4.209, 2.442], [4.669, 2.859, 6.574], [3.16, 6.034, 9.916], [2.099, 3.231, 5.941], [11.534, 3.29, 8.115], [4.666, 4.28, 8.834], [9.335, 6.621, 0.831], [7.028, 8.052, 4.767], [10.74, 3.276, 10.707], [9.576, 8.401, 3.605], [11.514, 8.396, 8.391], [0.496, 6.242, 9.843], [0.693, 1.403, 9.742], [3.158, 8.195, 3.707], [11.068, 10.917, 8.929], [3.219, 0.941, 5.285], [6.034, 1.968, 8.663], [4.108, 9.259, 9.211], [6.32, 9.897, 0.083], [9.953, 0.742, 5.942], [7.767, 2.5, 11.446], [8.737, 1.812, 8.869], [2.06, 1.666, 3.078], [11.388, 8.191, 0.283], [9.09, 9.397, 8.068], [7.478, 1.383, 6.512], [9.003, 5.515, 5.673], [0.588, 0.258, 4.677], [7.896, 6.434, 2.989], [2.559, 10.71, 3.542], [11.562, 6.526, 3.17], [1.873, 9.078, 1.575], [1.567, 3.873, 10.112], [7.335, 8.905, 2.325], [6.453, 8.963, 7.576], [8.037, 11.33, 1.496], [1.862, 5.204, 7.813], [0.659, 0.754, 7.177], [7.22, 2.064, 2.274], [3.494, 11.207, 10.993], [7.284, 11.295, 8.515], [6.848, 4.177, 7.467], [5.851, 11.534, 2.979], [11.61, 4.888, 5.794], [8.252, 0.474, 4.046], [3.892, 2.411, 1.417], [0.267, 10.797, 0.243], [0.538, 8.971, 3.877], [9.824, 2.254, 1.524], [10.379, 6.077, 7.847], [4.423, 6.774, 7.525], [7.912, 10.56, 6.066]], "Si": [[11.043, 7.788, 4.0], [1.785, 5.342, 9.402], [8.409, 0.401, 5.62], [7.454, 1.249, 8.165], [4.477, 5.894, 8.918], [2.004, 9.174, 3.198], [2.102, 0.477, 4.17], [5.573, 3.33, 7.853], [0.758, 0.174, 8.674], [8.337, 2.779, 1.272], [7.657, 10.004, 7.586], [11.404, 0.067, 6.021], [7.928, 5.949, 1.432], [10.421, 5.937, 6.169], [3.095, 2.97, 2.671], [10.983, 7.006, 9.016], [2.963, 10.131, 9.936], [10.672, 9.678, 7.918], [0.222, 3.019, 9.644], [0.897, 9.345, 0.277], [3.483, 2.559, 5.53], [7.603, 9.805, 0.996], [8.001, 7.986, 3.522], [9.837, 7.887, 11.607], [7.282, 0.506, 2.757]]}}, "structure_relaxed_by_dft": {"cubic_cell_side_angstrom": 11.58, "positions_angstrom": {"Al": [[0.86, 3.937, 6.884], [5.191, 8.07, 8.38]], "Ba": [[11.152, 4.471, 1.684], [1.843, 1.188, 0.469], [8.543, 4.236, 9.471], [5.545, 0.987, 11.52], [9.691, 0.569, 11.047], [6.582, 5.415, 5.263], [2.1, 5.883, 4.576], [5.152, 9.808, 4.664], [4.572, 7.757, 0.298]], "O": [[11.12, 10.097, 6.352], [10.971, 7.327, 5.597], [3.98, 3.249, 4.108], [1.916, 9.012, 10.595], [6.5, 6.224, 0.689], [5.588, 6.782, 9.586], [8.814, 9.19, 0.164], [9.7, 7.291, 9.991], [2.089, 10.832, 8.645], [8.314, 4.378, 1.558], [2.147, 4.302, 2.5], [4.657, 2.78, 6.58], [3.137, 6.008, 9.832], [2.087, 3.168, 5.926], [11.413, 3.282, 8.112], [4.625, 4.195, 8.825], [9.215, 6.612, 0.827], [6.944, 8.01, 4.787], [10.757, 3.196, 10.753], [9.513, 8.372, 3.654], [11.497, 8.298, 8.302], [0.466, 6.153, 9.798], [0.719, 1.355, 9.66], [3.166, 8.164, 3.746], [11.012, 10.807, 8.844], [3.24, 0.909, 5.224], [6.047, 1.917, 8.651], [4.089, 9.157, 9.155], [6.171, 9.754, 0.09], [9.888, 0.743, 5.815], [7.741, 2.496, 11.341], [8.762, 1.767, 8.809], [2.103, 1.734, 3.044], [11.282, 8.184, 0.285], [9.07, 9.252, 7.939], [7.43, 1.368, 6.475], [8.908, 5.561, 5.572], [0.608, 0.29, 4.585], [7.832, 6.407, 3.008], [2.557, 10.674, 3.412], [11.519, 6.517, 3.169], [1.902, 8.918, 1.55], [1.626, 3.805, 10.012], [7.291, 8.891, 2.364], [6.42, 8.88, 7.506], [7.854, 11.295, 1.427], [1.808, 5.174, 7.721], [0.641, 0.775, 7.092], [7.078, 2.1, 2.228], [3.432, 11.182, 10.868], [7.302, 11.178, 8.458], [6.819, 4.156, 7.462], [5.685, 11.507, 2.932], [11.477, 4.786, 5.731], [8.107, 0.484, 3.976], [3.923, 2.529, 1.386], [0.333, 10.773, 0.319], [0.548, 8.964, 3.855], [9.714, 2.202, 1.591], [10.284, 6.008, 7.792], [4.43, 6.674, 7.457], [7.874, 10.478, 5.986]], "Si": [[10.991, 7.771, 4.006], [1.771, 5.295, 9.319], [8.338, 0.404, 5.537], [7.464, 1.209, 8.125], [4.475, 5.815, 8.869], [2.015, 9.117, 3.166], [2.124, 0.5, 4.085], [5.563, 3.274, 7.844], [0.768, 0.149, 8.572], [8.255, 2.767, 1.266], [7.643, 9.896, 7.499], [11.339, 0.077, 5.92], [7.828, 5.92, 1.452], [10.334, 5.888, 6.114], [3.138, 3.052, 2.665], [10.907, 6.942, 8.95], [2.942, 10.065, 9.832], [10.646, 9.572, 7.812], [0.25, 2.965, 9.616], [0.909, 9.294, 0.288], [3.487, 2.526, 5.51], [7.47, 9.734, 0.985], [7.939, 7.952, 3.553], [9.738, 7.865, 11.529], [7.12, 0.543, 2.703]]}}, "run_times": ["melt and quench on the learned potential PET-MAD-S 1.6 (with VASP's single points, to correct its pressure), 6 runs (98 atoms): 7,192 to 8,892 s each on 4 vCPUs (AMD EPYC).", "r²SCAN+rVV10 relaxation in VASP, 6 runs (98 atoms): 492 to 1,660 s each on 16 vCPUs (AMD EPYC, Intel Xeon).", "r²SCAN response to a field in VASP, 4 runs (98 atoms): 701 to 2,454 s each on 16 vCPUs (AMD EPYC, Intel Xeon).", "r²SCAN+rVV10 force constants in VASP, 4 runs (98 atoms): 549 to 1,303 s each on 16 vCPUs (AMD EPYC).", "r²SCAN+rVV10 elastic constants in VASP, 6 runs (98 atoms): 777 to 2,024 s each on 16 vCPUs (AMD EPYC, Intel Xeon).", "HSE06 levels in VASP, 4 runs (98 atoms): 221 to 315 s each on 16 vCPUs (AMD EPYC).", "r²SCAN optical spectrum in VASP, 4 runs (98 atoms): 522 to 924 s each on 16 vCPUs (AMD EPYC, Intel Xeon)."]}